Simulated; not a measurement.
{"property": "migration barrier of a dopant or an impurity", "host": "In2O3", "host_structure": "bixbyite", "guest": "V", "defect": "interstitial V", "charge": 3, "unpaired_electrons": 2, "choice_of_charge": "A rough first look in r²SCAN tried the charges +5, +4, +3 and +2. This one was taken as the lowest of those over part of the gap. It needn't be the stable one at a given Fermi level.", "definition": "The highest point of the lowest path that was found on which the guest can travel without end in at least one direction, counted from the defect's lowest form (a form is a relaxed local minimum), at a fixed charge and spin. As for diffusion in equilibrium, the path needn't pass through that form, though a guest that starts there has to get out of it first. The guest may take a host atom's site while that atom stays beside it (within 3.3 Å for the lowest form, unless the path has a lower one, and about 4.7 Å on the way, or 0.3 Å more in the larger cell). It leaves out the energy to form the defect, and any trapping at others.", "method": "Plane-wave PAW DFT in our DFT code, on the host's r²SCAN lattice, with the supercell fixed and all atoms free. Forms were relaxed from many starts and joined by climbing-image elastic bands, in r²SCAN at 420 eV, in 80 sites with one mean-value k-point. The search then went on from its low forms and hops in 320 sites with one mean-value k-point. In all it took 138 relaxations and 76 bands in r²SCAN. r²SCAN's barrier is from single points on the deciding structures, at 520 eV with 2×2×2 k-points. HSE06's adds to each of those the change from r²SCAN to HSE06 in the 80-site cell, where both relaxed the forms and the bands. HSE06 had no search of its own. The number of unpaired electrons was held, and a path on which it changes could be lower. A charged cell has a uniform background, and no correction, which would nearly cancel in a barrier. There is no zero-point, thermal, spin–orbit or added dispersion term.", "known_errors": "Against measured barriers of interstitials, r²SCAN missed 13 in covalent semiconductors, mostly silicon, by 0.11 eV on average (at worst 0.75 too low); 5 of H, Li and He in TiO₂, SnO₂ and In₂O₃ by 0.42 eV on average (at worst 1.15 too low); and 10 loosely measured ones, most in nitrides, by 0.43 eV on average (at worst 1.15 too low). HSE06 did about as well. None was of a halogen or in HfO₂, ZrO₂ or Al₂O₃, and a measured barrier can include trapping or be along a harder direction. The search can miss a lower form or path. A second one, with other random starts and twice the effort, moved 3 of 97 barriers by over 0.1 eV. VASP, on the same structures, came within 0.02 eV of 18 r²SCAN barriers of closed-shell defects in hosts with a gap, on average, and 0.11 at worst.", "migration_barrier_eV": {"r2SCAN": 1.69, "HSE06": 1.61}, "r2SCAN_barrier_is_for_travel": "in all three dimensions", "directions": {"about": "These are r²SCAN's as relaxed, and those by extent count from form A. Directions and planes are in the conventional cell, and stand for their equivalents, which together may span more dimensions than one path does. All but the lowest had a lighter search, and so are upper bounds.", "r2SCAN_barriers_by_extent_of_travel_eV": {"in all three dimensions": 1.69}}, "path": {"about": "Structures and energies here are r²SCAN's as relaxed, before the final single points, and energies count from form A. A letter stands for all of a form's copies by symmetry, and a hop may be taken either way. Up to five of the lowest forms are listed, with those on the path. Other atoms than those named may lie well off their sites.", "forms": {"A": {"r2SCAN_energy_eV": 0.0, "is": "V between the sites. Nearest to the guest are 6 O at 1.93 to 2.22 Å."}, "B": {"r2SCAN_energy_eV": 0.39, "is": "V between the sites. Nearest to the guest are 6 O at 2.02 to 2.08 Å."}, "C": {"r2SCAN_energy_eV": 0.41, "is": "V between the sites. Nearest to the guest are 4 O at 1.90 to 1.94 Å and 2 O at 2.35 Å."}, "D": {"r2SCAN_energy_eV": 0.66, "is": "V 0.3 Å from a site of In, with a displaced In atom 2.7 Å from it. Nearest to the guest are 6 O at 1.93 to 2.26 Å."}, "E": {"r2SCAN_energy_eV": 0.66, "is": "V 0.8 Å from a site of In, with a displaced In atom 2.7 Å from it. Nearest to the guest are 3 O at 1.86 to 1.88 Å and 1 O at 2.14 Å."}}, "hops": [{"hop": 1, "between": ["C", "A"], "largest_moves": "V by 2.1 Å", "r2SCAN_energies_along_it_eV": [0.41, 0.55, 0.93, 1.48, 1.69, 1.28, 0.96, 0.61, 0.22, 0.0], "is_the_highest": true, "its_moments_or_occupations_change_on_the_way": true}], "a_sequence_of_hops_that_repeats": [1, 1], "at_the_highest_saddle": "Nearest to the guest are 4 O at 1.83 to 2.02 Å."}, "r2SCAN_as_relaxed_by_sites_in_the_supercell_eV": {"80": 1.59, "320": 1.69, "80, for the larger cell's form and saddle": 1.6}, "structures": {"about": "The cells are the host's r²SCAN ones. The atoms are those within 4.5 Å of the guest, in Å from it, as r²SCAN relaxed them. The saddle needn't lie beside the lowest form.", "space_group": "Ia-3 (206)", "conventional_cell_ang": [[10.157, 0.0, 0.0], [0.0, 10.157, 0.0], [0.0, 0.0, 10.157]], "supercell_ang": [[-10.157, 10.157, 10.157], [10.157, -10.157, 10.157], [10.157, 10.157, -10.157]], "lowest_form": ["V 0.00 0.00 0.00", "O 0.08 -1.93 -0.07", "O 0.08 0.11 1.98", "O -0.19 0.16 -2.05", "O -2.06 0.13 -0.08", "O 0.09 2.17 0.22", "O 2.20 -0.20 -0.09", "In -1.58 -1.50 1.58", "In 1.51 -1.33 -1.80", "In 1.81 1.49 1.37", "In -1.40 1.86 -1.44", "O -0.26 -2.61 2.72", "O -2.65 -2.69 0.26", "In -1.25 -3.38 -1.30", "O -2.74 -0.20 2.68", "O 2.53 0.22 -2.89", "O 0.15 2.93 -2.51", "O 0.16 -2.61 -2.84", "In 1.31 -1.20 3.43", "O 2.89 2.56 -0.16", "In -3.43 1.36 1.25", "O 2.86 0.19 2.68", "O -2.69 2.93 -0.13", "In -3.80 -1.21 -0.96", "In 0.98 -3.78 1.30", "In -1.29 1.02 3.83", "O -2.62 -2.13 -2.46", "In -1.23 -1.20 -3.81", "In 0.99 1.39 -3.82", "In 3.82 -1.19 1.24", "In 3.85 1.03 -1.32", "O 2.47 -2.59 2.19", "In 1.33 3.87 -0.98", "O -2.18 2.52 2.63", "In -1.24 3.87 1.24"], "highest_saddle": ["V 0.00 0.00 0.00", "O -0.20 1.32 -1.26", "O -0.02 -1.37 1.27", "O 1.64 0.61 0.90", "O -0.75 -1.33 -1.32", "In -2.66 -0.64 -0.62", "O -2.49 0.90 0.99", "In 1.09 -0.16 -2.61", "In 1.40 2.51 -0.32", "O 2.04 -1.63 -1.26", "In 0.66 -2.90 -0.21", "In 1.00 -0.29 2.84", "O 2.55 1.15 -1.67", "O -0.20 3.42 0.71", "In 3.48 -0.25 -0.27", "O -0.62 1.05 3.41", "O -3.01 -1.93 0.92", "O -3.13 0.95 -1.80", "In -1.56 2.56 2.25", "In -1.54 -2.51 2.40", "In -1.62 2.03 -2.88", "O -0.17 0.75 -3.97", "O -0.59 -4.01 1.20", "O -0.22 -1.70 3.96", "In -3.77 2.35 -0.24", "O 2.58 3.46 1.19"]}, "warnings_in_any_run_including_those_set_aside": {"cutoff_below_recommended": "The cutoff of 420 eV is below the recommended 500 eV.", "changed_orbitals": "An atom's p, d or f electrons moved to other orbitals or atoms between two SCF runs.", "changed_spin": "The magnetic moment of an atom or the cell changed by 0.5 Bohr magnetons between two SCF runs.", "neb_electronic_states": "The barrier may be based on energies from two different electronic states.", "neb_end_point": "The last end point is at least 0.512 eV higher than another geometry on the same side of the energy maximum, so the barrier from this end point is underestimated."}, "run_times": ["a first look at one charge, with several r²SCAN relaxations side by side, in our DFT code (81 atoms): 395 s on 16 vCPUs (AMD EPYC).", "a stretch of the search, which is many r²SCAN relaxations and elastic bands, in our DFT code, 5 runs (81 atoms): 1,170 to 6,719 s each on 16 vCPUs (AMD EPYC).", "r²SCAN single point, in our DFT code, 4 runs (81 atoms): 14 to 24 s each on 16 vCPUs (AMD EPYC).", "a stretch of the search, which is many r²SCAN relaxations and elastic bands, in our DFT code, 3 runs (321 atoms): 5,944 to 8,884 s each on 32 vCPUs (AMD EPYC).", "r²SCAN single point, at the higher cutoff and on the finer mesh, in our DFT code, 3 runs (321 atoms): 726 to 976 s each on 32 vCPUs (AMD EPYC).", "relaxations in r²SCAN and then in HSE06, in our DFT code (81 atoms): 355 s on 16 vCPUs (AMD EPYC).", "elastic bands in r²SCAN and then in HSE06, with their ends' relaxations, in our DFT code, 2 runs (81 atoms): 1,714 to 2,712 s each on 16 vCPUs (AMD EPYC).", "elastic bands in r²SCAN and then in HSE06, with their ends' relaxations, in our DFT code (81 atoms): 2,064 s on 32 vCPUs (AMD EPYC).", "HSE06 single point, in our DFT code (81 atoms): 171 s on 16 vCPUs (AMD EPYC)."]}